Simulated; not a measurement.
{"formula": "MgHfSn2", "space_group": "R-3m", "property": "Mössbauer parameters", "of": {"nucleus": "119Sn"}, "method": {"name": "r²SCAN", "program": "dft", "known_error": "In our tests its isomer shifts missed 27 measured ones by 0.12 mm/s on average, and its splittings were typically a quarter off, and too large for tin(II)."}, "notes": ["The parameters are for atoms at rest. Velocities are for the γ ray of 23.87 keV. The splitting has the sign of eQVzz, for the excited level's tabulated quadrupole moment Q of −132 mb (Stone, IAEA, INDC(NDS)-0833, 2021).", "The isomer shift is against CaSnO₃ or SnO₂, from the density at the nucleus by a straight line that is fitted to the measured shifts of 27 sites. How well it ranks similar crystals hasn't been tested.", "Spin–orbit coupling is left out, which can move the gradients at and beside Hf and Sn. In our tests it moved some heavy elements' by next to nothing, and Bi's in Bi₂Se₃ by over half."], "values": {"sites": {"Sn": {"isomer_shift_mm_per_s": 2.16, "quadrupole_splitting_mm_per_s": 1.89, "Vzz_1e21_V_per_m2": -22.7, "asymmetry": 0, "Vzz_axis": "along c"}}}, "structure": {"cell": {"a": 3.333, "c": 28.289}, "sites": [["Mg", "3a", 0, 0, 0], ["Hf", "3b", 0, 0, 0.5], ["Sn", "6c", 0, 0, 0.2503]], "relaxed_in": "r²SCAN", "starting_structure": "a calculated one from the Alexandria database"}, "ground_state": {"method": "r²SCAN", "program": "dft", "energy_above_hull_meV_per_atom": 143, "magnetic_order": "none"}, "notes_on_the_results": {"notes": ["By Löwdin's projections, Sn's valence shell holds 1.55 s and 3.06 p electrons, of which the p orbital along the axis of Vzz holds 1.33 electrons, and the two across it 0.86 each on average. These counts move charge from anions to cations, so they compare only between sites with like neighbours, and to about 0.03 electron. In our tests such counts followed large changes of a gradient, but not always those of about 10%. In a few test crystals an s electron was worth about +3.6 mm/s of shift, and a p electron −0.4."]}, "run_times": {"this_property": ["r²SCAN single point with electric field gradients (4 atoms, 12,250 k-points): 30 s on 16 vCPUs (Intel Xeon).", "r²SCAN single point with electric field gradients (4 atoms, 4,563 k-points): 30 s on 4 vCPUs (AMD EPYC).", "r²SCAN single point (4 atoms, 2,646 k-points): 47 s on 4 vCPUs (Intel Xeon).", "Together these used 13 vCPU-minutes."]}}